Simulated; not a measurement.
{"formula": "Li2TeS3", "space_group": "P2_1/c", "property": "infrared spectrum", "method": {"name": "r²SCAN, from the harmonic vibrations at Γ and the Born charges", "program": "dft", "known_error": "In our tests of r²SCAN on 200 measured infrared and Raman lines of 41 crystals, half of the frequencies were within 1.6% and nine in ten within 7%, soft ones worst, but no intensity was compared with a measurement."}, "notes": ["By symmetry, the optical modes are 18Ag + 18Bg, seen in Raman spectra alone; and 17Au + 16Bu, seen in infrared spectra alone.", "Only a few kinds of bond are examined in naming a mode's motion, so it may also stretch others.", "The lines are at their harmonic, transverse frequencies. Stability away from Γ wasn't calculated. Intensities are areas, averaged over directions and for a mole of the formula as it's written. A relative one has the largest as 100, and is null where symmetry forbids the line. Brackets give the direction of the field that is absorbed. Only the main shares of the kinetic energy are given.", "The values leave out spin–orbit coupling.", "The remaining notes are on the crystal's structure and ground state.", "The gap in r²SCAN is typically 20 to 30% too narrow, by our tests."], "values": {"infrared_active_lines": 33, "strongest_line_cm-1": 311, "its_intensity_km_per_mol": 513, "total_intensity_km_per_mol": 2782, "highest_polar_longitudinal_frequency_cm-1": 389, "lines": [{"frequency_cm-1": 55, "symmetry": "Ag", "relative_intensity": null, "raman_active": true, "kinetic_energy": "Te 62%, S 35%", "motion": "shifts TeS₃ groups"}, {"frequency_cm-1": 60, "symmetry": "Au (∥ b)", "relative_intensity": 0, "raman_active": false, "kinetic_energy": "Te 65%, S 33%", "motion": "shifts TeS₃ groups"}, {"frequency_cm-1": 65, "symmetry": "Ag", "relative_intensity": null, "raman_active": true, "kinetic_energy": "Te 60%, S 36%", "motion": "shifts TeS₃ groups"}, {"frequency_cm-1": 66, "symmetry": "Au (∥ b)", "relative_intensity": 0, "raman_active": false, "kinetic_energy": "Te 59%, S 35%", "motion": "shifts TeS₃ groups"}, {"frequency_cm-1": 70, "symmetry": "Bg", "relative_intensity": null, "raman_active": true, "kinetic_energy": "Te 72%, S 27%", "motion": "shifts TeS₃ groups"}, {"frequency_cm-1": 74, "symmetry": "Bg", "relative_intensity": null, "raman_active": true, "kinetic_energy": "Te 77%, S 23%", "motion": "shifts TeS₃ groups"}, {"frequency_cm-1": 78, "symmetry": "Ag", "relative_intensity": null, "raman_active": true, "kinetic_energy": "Te 68%, S 27%", "motion": "shifts TeS₃ groups"}, {"frequency_cm-1": 82, "symmetry": "Bu (⊥ b)", "relative_intensity": 0, "raman_active": false, "kinetic_energy": "Te 67%, S 32%", "motion": "shifts TeS₃ groups"}, {"frequency_cm-1": 90, "symmetry": "Bg", "relative_intensity": null, "raman_active": true, "kinetic_energy": "Te 77%, S 19%", "motion": "shifts TeS₃ groups"}, {"frequency_cm-1": 95, "symmetry": "Au (∥ b)", "relative_intensity": 0, "raman_active": false, "kinetic_energy": "S 82%", "motion": "turns TeS₃ groups"}, {"frequency_cm-1": 100, "symmetry": "Ag", "relative_intensity": null, "raman_active": true, "kinetic_energy": "S 67%, Te 23%", "motion": "turns TeS₃ groups"}, {"frequency_cm-1": 104, "symmetry": "Bu (⊥ b)", "relative_intensity": 0, "raman_active": false, "kinetic_energy": "S 84%", "motion": "turns TeS₃ groups"}, {"frequency_cm-1": 111, "symmetry": "Ag", "relative_intensity": null, "raman_active": true, "kinetic_energy": "S 87%", "motion": "turns TeS₃ groups"}, {"frequency_cm-1": 112, "symmetry": "Au (∥ b)", "relative_intensity": 1, "raman_active": false, "kinetic_energy": "S 78%", "motion": "turns TeS₃ groups"}, {"frequency_cm-1": 122, "symmetry": "Bg", "relative_intensity": null, "raman_active": true, "kinetic_energy": "S 85%", "motion": "turns TeS₃ groups"}, {"frequency_cm-1": 124, "symmetry": "Bu (⊥ b)", "relative_intensity": 11, "raman_active": false, "kinetic_energy": "S 78%", "motion": "turns TeS₃ groups"}, {"frequency_cm-1": 126, "symmetry": "Bg", "relative_intensity": null, "raman_active": true, "kinetic_energy": "S 96%", "motion": "turns TeS₃ groups"}, {"frequency_cm-1": 130, "symmetry": "Bu (⊥ b)", "relative_intensity": 4, "raman_active": false, "kinetic_energy": "S 72%", "motion": "turns TeS₃ groups"}, {"frequency_cm-1": 134, "symmetry": "Au (∥ b)", "relative_intensity": 0, "raman_active": false, "kinetic_energy": "S 84%", "motion": "turns TeS₃ groups"}, {"frequency_cm-1": 137, "symmetry": "Ag", "relative_intensity": null, "raman_active": true, "kinetic_energy": "S 92%", "motion": "turns TeS₃ groups"}, {"frequency_cm-1": 151, "symmetry": "Bu (⊥ b)", "relative_intensity": 2, "raman_active": false, "kinetic_energy": "S 76%, Li 16%", "motion": "bends TeS₃ groups"}, {"frequency_cm-1": 152, "symmetry": "Bg", "relative_intensity": null, "raman_active": true, "kinetic_energy": "S 57%, Li 42%"}, {"frequency_cm-1": 154, "symmetry": "Au (∥ b)", "relative_intensity": 14, "raman_active": false, "kinetic_energy": "S 48%, Li 39%"}, {"frequency_cm-1": 157, "symmetry": "Bu (⊥ b)", "relative_intensity": 49, "raman_active": false, "kinetic_energy": "Li 70%, S 16%"}, {"frequency_cm-1": 158, "symmetry": "Bg", "relative_intensity": null, "raman_active": true, "kinetic_energy": "S 85%", "motion": "turns TeS₃ groups"}, {"frequency_cm-1": 162, "symmetry": "Ag", "relative_intensity": null, "raman_active": true, "kinetic_energy": "Li 84%"}, {"frequency_cm-1": 164, "symmetry": "Au (∥ b)", "relative_intensity": 29, "raman_active": false, "kinetic_energy": "Li 90%"}, {"frequency_cm-1": 166, "symmetry": "Bu (⊥ b)", "relative_intensity": 9, "raman_active": false, "kinetic_energy": "S 62%, Li 36%"}, {"frequency_cm-1": 167, "symmetry": "Ag", "relative_intensity": null, "raman_active": true, "kinetic_energy": "S 65%, Li 34%", "motion": "bends TeS₃ groups"}, {"frequency_cm-1": 168, "symmetry": "Bg", "relative_intensity": null, "raman_active": true, "kinetic_energy": "Li 68%, S 30%"}, {"frequency_cm-1": 169, "symmetry": "Au (∥ b)", "relative_intensity": 17, "raman_active": false, "kinetic_energy": "Li 47%, S 47%"}, {"frequency_cm-1": 173, "symmetry": "Bg", "relative_intensity": null, "raman_active": true, "kinetic_energy": "S 55%, Li 44%"}, {"frequency_cm-1": 173, "symmetry": "Ag", "relative_intensity": null, "raman_active": true, "kinetic_energy": "S 79%", "motion": "bends TeS₃ groups"}, {"frequency_cm-1": 174, "symmetry": "Bu (⊥ b)", "relative_intensity": 37, "raman_active": false, "kinetic_energy": "Li 48%, S 42%"}, {"frequency_cm-1": 174, "symmetry": "Bg", "relative_intensity": null, "raman_active": true, "kinetic_energy": "S 52%, Li 44%"}, {"frequency_cm-1": 178, "symmetry": "Ag", "relative_intensity": null, "raman_active": true, "kinetic_energy": "Li 84%, S 15%"}, {"frequency_cm-1": 183, "symmetry": "Au (∥ b)", "relative_intensity": 0, "raman_active": false, "kinetic_energy": "S 51%, Li 40%", "motion": "bends TeS₃ groups"}, {"frequency_cm-1": 188, "symmetry": "Bg", "relative_intensity": null, "raman_active": true, "kinetic_energy": "S 50%, Li 46%"}, {"frequency_cm-1": 189, "symmetry": "Bu (⊥ b)", "relative_intensity": 17, "raman_active": false, "kinetic_energy": "Li 72%, S 25%"}, {"frequency_cm-1": 190, "symmetry": "Au (∥ b)", "relative_intensity": 2, "raman_active": false, "kinetic_energy": "S 83%", "motion": "bends TeS₃ groups"}, {"frequency_cm-1": 190, "symmetry": "Au (∥ b)", "relative_intensity": 2, "raman_active": false, "kinetic_energy": "Li 68%, S 30%"}, {"frequency_cm-1": 194, "symmetry": "Ag", "relative_intensity": null, "raman_active": true, "kinetic_energy": "Li 74%, S 23%"}, {"frequency_cm-1": 194, "symmetry": "Bg", "relative_intensity": null, "raman_active": true, "kinetic_energy": "Li 76%, S 23%"}, {"frequency_cm-1": 195, "symmetry": "Bu (⊥ b)", "relative_intensity": 14, "raman_active": false, "kinetic_energy": "Li 53%, S 44%"}, {"frequency_cm-1": 199, "symmetry": "Ag", "relative_intensity": null, "raman_active": true, "kinetic_energy": "S 50%, Li 42%"}, {"frequency_cm-1": 201, "symmetry": "Ag", "relative_intensity": null, "raman_active": true, "kinetic_energy": "Li 68%, S 29%"}, {"frequency_cm-1": 207, "symmetry": "Bu (⊥ b)", "relative_intensity": 20, "raman_active": false, "kinetic_energy": "Li 82%, S 16%"}, {"frequency_cm-1": 209, "symmetry": "Bg", "relative_intensity": null, "raman_active": true, "kinetic_energy": "Li 75%, S 20%"}, {"frequency_cm-1": 215, "symmetry": "Au (∥ b)", "relative_intensity": 0, "raman_active": false, "kinetic_energy": "Li 76%, S 19%"}, {"frequency_cm-1": 233, "symmetry": "Bu (⊥ b)", "relative_intensity": 33, "raman_active": false, "kinetic_energy": "Li 87%"}, {"frequency_cm-1": 237, "symmetry": "Ag", "relative_intensity": null, "raman_active": true, "kinetic_energy": "Li 83%"}, {"frequency_cm-1": 252, "symmetry": "Bg", "relative_intensity": null, "raman_active": true, "kinetic_energy": "Li 70%, S 28%"}, {"frequency_cm-1": 253, "symmetry": "Au (∥ b)", "relative_intensity": 52, "raman_active": false, "kinetic_energy": "Li 82%"}, {"frequency_cm-1": 269, "symmetry": "Ag", "relative_intensity": null, "raman_active": true, "kinetic_energy": "Li 76%, S 23%"}, {"frequency_cm-1": 270, "symmetry": "Bu (⊥ b)", "relative_intensity": 17, "raman_active": false, "kinetic_energy": "Li 81%, S 17%"}, {"frequency_cm-1": 281, "symmetry": "Au (∥ b)", "relative_intensity": 35, "raman_active": false, "kinetic_energy": "Li 80%, S 17%"}, {"frequency_cm-1": 286, "symmetry": "Bg", "relative_intensity": null, "raman_active": true, "kinetic_energy": "Li 59%, S 37%"}, {"frequency_cm-1": 311, "symmetry": "Bu (⊥ b)", "relative_intensity": 100, "raman_active": false, "kinetic_energy": "S 82%, Te 17%", "motion": "stretches Te–S antisymmetrically"}, {"frequency_cm-1": 314, "symmetry": "Ag", "relative_intensity": null, "raman_active": true, "kinetic_energy": "S 81%, Te 17%", "motion": "stretches Te–S antisymmetrically"}, {"frequency_cm-1": 325, "symmetry": "Au (∥ b)", "relative_intensity": 12, "raman_active": false, "kinetic_energy": "S 71%", "motion": "stretches Te–S antisymmetrically"}, {"frequency_cm-1": 327, "symmetry": "Bg", "relative_intensity": null, "raman_active": true, "kinetic_energy": "S 76%", "motion": "stretches Te–S"}, {"frequency_cm-1": 337, "symmetry": "Ag", "relative_intensity": null, "raman_active": true, "kinetic_energy": "S 82%, Te 15%", "motion": "stretches Te–S"}, {"frequency_cm-1": 339, "symmetry": "Au (∥ b)", "relative_intensity": 30, "raman_active": false, "kinetic_energy": "S 74%, Te 16%", "motion": "stretches Te–S antisymmetrically"}, {"frequency_cm-1": 345, "symmetry": "Bu (⊥ b)", "relative_intensity": 27, "raman_active": false, "kinetic_energy": "S 85%", "motion": "stretches Te–S"}, {"frequency_cm-1": 364, "symmetry": "Bg", "relative_intensity": null, "raman_active": true, "kinetic_energy": "S 60%, Li 24%, Te 16%", "motion": "stretches Te–S antisymmetrically"}, {"frequency_cm-1": 365, "symmetry": "Ag", "relative_intensity": null, "raman_active": true, "kinetic_energy": "S 81%, Te 17%", "motion": "stretches Te–S"}, {"frequency_cm-1": 366, "symmetry": "Au (∥ b)", "relative_intensity": 4, "raman_active": false, "kinetic_energy": "S 86%", "motion": "stretches Te–S"}, {"frequency_cm-1": 378, "symmetry": "Bg", "relative_intensity": null, "raman_active": true, "kinetic_energy": "S 77%", "motion": "stretches Te–S"}, {"frequency_cm-1": 383, "symmetry": "Bu (⊥ b)", "relative_intensity": 3, "raman_active": false, "kinetic_energy": "S 75%, Te 19%", "motion": "stretches Te–S antisymmetrically"}]}, "structure": {"cell": {"a": 5.434, "b": 11.554, "c": 7.893, "beta": 91.65}, "sites": [["Li", "4e", 0.2357, 0.0862, 0.37], ["Li", "4e", 0.258, 0.7273, 0.3548], ["Te", "4e", 0.2837, 0.0874, 0.8172], ["S", "4e", 0.2294, 0.2445, 0.6238], ["S", "4e", 0.2561, 0.5718, 0.1303], ["S", "4e", 0.2826, 0.599, 0.6368]], "relaxed_in": "r²SCAN", "starting_structure": "a calculated one from the Materials Project"}, "ground_state": {"method": "r²SCAN", "program": "dft", "energy_above_hull_meV_per_atom": 0, "magnetic_order": "none"}, "notes_on_the_results": {"notes": ["The Born charges, as means over directions and each element's atoms, are 1.23 for Li, 3.33 for Te and −1.93 for S. A line's dipole needn't follow from the mean Born charges, since their principal values run from 2.23 to 4.19 for Te and from −3.19 to −1.10 for S."]}, "run_times": {"this_property": ["r²SCAN DFPT Γ-point phonons, permittivity and Born charges with their ground state (24 atoms, 48 k-points, 192-point k-mesh for the density and further k-points of its own for the field's response): 3.6 min on 16 vCPUs (AMD EPYC)."]}}